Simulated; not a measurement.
{"formula": "Zr4Ru3Rh", "space_group": "Pmmm", "property": "optical response and colour of a metal", "method": {"name": "r²SCAN", "program": "dft", "known_error": "In our tests on 21 metals, its reflectance near 633 nm missed the measured one by 4 percentage points in the median, but by 19 to 28 in copper, TiN and AuAl₂, and in an earlier test by 38 in VN."}, "notes": ["The spectrum is that of independent particles, without local fields or spin–orbit coupling. The free electrons' damping isn't calculated, but taken as 0.1 eV. The transitions between bands are smeared by 0.1 eV, and their lifetimes, which would smooth peaks and dips, are left out.", "A reflectance is a flat surface's at normal incidence, and the colour is that of its mirror reflection in daylight. They and ε are means over polarisations. The film is free-standing and has that mean ε, and the sunlight is AM1.5G. The sphere is far smaller than the wavelength, and a value for a range is a mean over photon energy. The dip is the lowest clear local minimum from 390 to 750 nm, and its place is only rough.", "The lowest plasmon is taken as the first energy at which ε₁ rises through zero with an ε₂ under 2, or under 5 if that zero is sharp. The strongest peak of energy loss can lie far higher. Over 8 eV ε₁ often grazes zero, so the plasmon can be many eV wide, and another zero could have counted. Its energy hasn't been tested against measurement."], "values": {"unscreened_plasma_energy_of_free_electrons_eV": 4.54, "least_unscreened_plasma_energy_over_polarisations_eV": 4.16, "polarisation_of_plasmon_and_onset": "along b", "lowest_plasmon_eV": 11.6, "interband_onset_eV": null, "reflectance_percent": {"450 nm": 46, "550 nm": 46, "633 nm": 51, "650 nm": 52}, "permittivity_at_633_nm": {"ε1": 1.4, "ε2": 18}, "dip_in_reflectance": {"wavelength_nm": 540, "reflectance_percent": 46}, "interband_ε2": {"0.5 eV": 61, "0.75 eV": 41, "1 eV": 29, "1.25 eV": 27, "1.5 eV": 25, "2 eV": 17, "3 eV": 17, "5 eV": 14}, "colour_CIELAB": {"L*": 74, "a*": 3, "b*": 1, "C*": 3}, "sunlight_absorbed_by_an_opaque_piece_percent": 44, "daylight_through_a_10_nm_film_percent": 27, "width_of_hyperbolic_range_eV": 0.0, "absorption_of_a_small_sphere_in_water_um2_per_um3": {"400 to 700 nm": 12, "700 to 1350 nm": 5.4}, "mean_interband_ε2_from_800_to_2500_nm": 34}, "structure": {"cell": {"a": 3.277, "b": 4.609, "c": 9.214}, "sites": [["Zr", "1a", 0, 0, 0], ["Zr", "1c", 0, 0, 0.5], ["Zr", "2r", 0, 0.5, 0.2474], ["Ru", "1f", 0.5, 0.5, 0], ["Ru", "2s", 0.5, 0, 0.2511], ["Rh", "1h", 0.5, 0.5, 0.5]], "relaxed_in": "r²SCAN", "starting_structure": "a calculated one from the Alexandria database"}, "ground_state": {"method": "r²SCAN", "program": "dft", "energy_above_hull_meV_per_atom": 25, "magnetic_order": "none"}, "notes_on_the_results": {"notes": ["The free electrons' plasma energy is 4.54 eV (4.6 along a, 4.8 along b and 4.2 along c). The plasmon is given for light polarised along b, where the crystal conducts best. That polarisation's ε₁ first rises through zero at 1.21 eV, but with an ε₂ of 27 that is too damped to count as a plasmon. The lowest zero that is sharp, or has little loss, is the plasmon at 11.60 eV.", "Up to 8 eV, the mean ε₂ of the transitions between bands has a local peak of 23 at 3.7 eV. For light polarised along b, the ε₂ of the transitions between bands is already over 1 at 0.3 eV, the lowest energy that is looked at, so no onset is given. A clear window, in which it stays under 1 just above the plasmon, is looked for only where the plasmon lies under 5 eV.", "At 633 nm, depending on the polarisation, it reflects 52% along a, 50% along b and 50% along c, a contrast of 2 points.", "The absorption of a small sphere of it in water has no strong, clear peak between 0.5 and 5 eV, but rises to 39 μm² per μm³ by 5 eV. The sphere's plasmon needs ε₁ near −3.5 and a small ε₂.", "From 1.22 eV to 1.88 eV, ε₁ is negative for one polarisation and positive for another. But to count as hyperbolic it has to be larger in size than ε₂ in both, and no such range is 0.05 eV wide. Within that stretch it comes nearest at 1.68 eV, where ε is 2.6 + 23i along a, −1.1 + 23i along b and −1.1 + 23i along c."]}, "run_times": {"this_property": ["r²SCAN single point with independent-particle optics (8 atoms, 420 k-points, 210-point k-mesh for the optics, 141 bands, k·p interpolation between the k-points): 2.3 min on 4 vCPUs (AMD EPYC)."]}}